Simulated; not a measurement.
{"formula": "AgGe2AsS6", "space_group": "C2/c", "property": "elastic stiffness", "method": {"name": "r²SCAN, from the stresses under strains of about 1% with the atoms relaxed, at 0 K", "program": "dft", "known_error": "In our tests of r²SCAN on semiconductors and insulators without moments, the bulk modulus was typically 6% from the measured one (167 crystals), and the shear modulus 4%, mostly too high (57)."}, "notes": ["The constants are the independent ones, in Voigt's notation, with x along a and y in the plane of a and b.", "The first three moduli are a polycrystal's, as Hill's means of Reuss's and Voigt's bounds, and they give the sound speeds and the Debye temperature. The hydrostatic bulk modulus is a single crystal's, in the limit of zero pressure. The minimum conductivity is Cahill's estimate of what vibrations alone would carry in the same solid fully disordered, at high temperature, and isn't the crystal's.", "An elastically stable crystal can still have unstable vibrations.", "The remaining notes are on the crystal's structure and ground state.", "r²SCAN puts Cu's and Ag's filled d levels too high, so such a compound's gap is typically 0.6 to 1.1 eV too narrow, and can close."], "caution": "Some of these results are doubtful; see the notes after them.", "values": {"bulk_modulus_GPa": 33.1, "shear_modulus_GPa": 15.3, "young_modulus_GPa": 39.9, "poisson_ratio": 0.3, "elastically_stable": true, "elastic_constants_GPa": {"C11": 62.9, "C12": 15.5, "C13": 23.1, "C22": 45.7, "C23": 23.7, "C33": 77.7, "C44": 16.0, "C55": 26.1, "C66": 5.6, "C15": 7.4, "C25": 2.5, "C35": 0.3, "C46": -1.0}, "density_g_per_cm3": 3.86, "hydrostatic_bulk_modulus_GPa": 31.7, "bulk_modulus_bounds_GPa": [31.7, 34.5], "shear_modulus_bounds_GPa": [12.9, 17.8], "universal_anisotropy_index": 2.0, "bulk_over_shear_modulus": 2.16, "young_moduli_along_x_y_z_GPa": [52.4, 37.1, 61.2], "linear_compressibilities_along_x_y_z_per_TPa": [10.7, 16.0, 4.82], "longitudinal_sound_speed_km_per_s": 3.73, "transverse_sound_speed_km_per_s": 1.99, "mean_sound_speed_km_per_s": 2.23, "debye_temperature_K": 235, "minimum_lattice_thermal_conductivity_W_per_m_K": 0.54}, "structure": {"cell": {"a": 12.806, "b": 10.756, "c": 6.914, "beta": 109.82}, "sites": [["Ag", "4e", 0, 0.2194, 0.25], ["Ge", "8f", 0.2202, 0.4074, 0.1926], ["As", "4e", 0, 0.7635, 0.25], ["S", "8f", 0.098, 0.0955, 0.6267], ["S", "8f", 0.1441, 0.4513, 0.4417], ["S", "8f", 0.1514, 0.2178, 0.111]], "relaxed_in": "r²SCAN", "starting_structure": "a calculated one from the Alexandria database"}, "ground_state": {"method": "r²SCAN", "program": "dft", "energy_above_hull_meV_per_atom": 88, "magnetic_order": "none"}, "notes_on_the_results": {"notes": ["The crystal is so anisotropic that its polycrystal's shear modulus, and what follows from that, is only a rough guide."]}, "run_times": {"this_property": ["r²SCAN relaxation in a fixed cell for the elastic constants, 9 runs (20 atoms, 45 k-points): from 13 s (7 steps) to 72 s (11 steps) on 16 vCPUs, summing to 5.4 min."]}}